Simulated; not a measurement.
{"material": "amorphous Si₁₅Ge₅Te₄₅S₃₅", "nominal_atomic_percent": {"Ge": 5.0, "S": 35.0, "Si": 15.0, "Te": 45.0}, "how_its_cells_were_made": "A learned potential (a NEP) cooled 6 melts of about 100 atoms (starting temperature 1200 K) at 0.7 K/ps, under 0.3 GPa, and another, PET-MAD, annealed them. VASP, in r²SCAN+rVV10 without spin, then relaxed each glass's atoms and volume at 0 K. The melts were cooled under a load, which was chosen to bring six trial glasses near their measured densities. So fast a quench leaves more disorder than a real glass has, and the composition may really crystallise or unmix.", "caution": "Some of these results are doubtful; see the notes after them.", "cell": "Number 4 of 6. One cell's values scatter about the glass's.", "atoms_in_the_cell": {"Ge": 5, "S": 35, "Si": 15, "Te": 45}, "structure": {"method": "A learned potential's quench, last relaxed in r²SCAN+rVV10 by our DFT code.", "cubic_cell_side_angstrom": 14.809, "positions_angstrom": {"Ge": [[9.93, 14.17, 10.12], [5.23, 8.3, 14.35], [6.17, 14.5, 14.2], [12.21, 1.96, 9.07], [13.06, 10.87, 6.13]], "S": [[3.4, 7.63, 13.21], [8.07, 14.2, 6.63], [7.68, 6.83, 7.31], [7.66, 8.48, 3.42], [6.96, 12.3, 9.49], [4.71, 3.38, 8.75], [11.95, 4.56, 11.28], [4.74, 14.68, 1.11], [5.02, 12.41, 6.34], [10.96, 9.06, 2.71], [4.57, 8.11, 1.71], [11.01, 6.64, 8.56], [8.41, 8.87, 9.73], [5.57, 3.15, 2.58], [7.09, 0.5, 3.61], [4.27, 1.77, 5.6], [10.47, 3.16, 8.32], [5.27, 6.57, 10.29], [7.75, 12.93, 14.45], [4.68, 9.3, 4.78], [8.54, 9.81, 0.34], [5.51, 10.41, 13.61], [5.36, 0.14, 8.55], [8.67, 5.32, 10.39], [5.97, 11.38, 2.22], [10.93, 9.98, 6.12], [5.15, 9.27, 8.11], [12.68, 11.93, 4.12], [7.78, 10.3, 6.5], [8.12, 0.55, 10.81], [7.38, 1.5, 0.02], [9.2, 11.69, 3.41], [7.04, 3.4, 5.87], [2.64, 4.86, 11.16], [11.46, 0.83, 10.88]], "Si": [[3.83, 5.25, 9.4], [5.67, 10.4, 6.35], [5.02, 3.51, 6.64], [10.97, 10.72, 4.14], [10.63, 4.82, 9.67], [5.79, 9.37, 2.93], [7.24, 8.81, 7.95], [6.46, 13.33, 7.67], [6.41, 14.24, 10.27], [6.05, 2.16, 4.44], [6.85, 11.13, 0.27], [6.21, 1.27, 1.79], [4.23, 6.0, 12.08], [8.95, 6.92, 9.03], [9.0, 9.81, 2.43]], "Te": [[1.21, 9.48, 8.99], [13.71, 6.27, 1.84], [13.49, 10.06, 9.74], [5.68, 4.62, 13.6], [12.62, 7.09, 4.9], [10.03, 5.17, 4.2], [13.44, 4.91, 6.31], [14.33, 5.68, 13.95], [0.54, 14.73, 4.29], [0.75, 3.96, 4.73], [14.72, 8.86, 5.69], [2.32, 6.14, 7.6], [14.15, 0.48, 0.11], [14.38, 2.47, 2.59], [1.38, 6.53, 3.11], [4.32, 5.75, 5.77], [8.79, 5.32, 1.78], [4.68, 14.5, 12.09], [11.6, 2.88, 14.55], [14.22, 8.16, 12.76], [2.31, 11.33, 3.32], [10.23, 13.46, 7.6], [10.32, 11.94, 11.38], [13.4, 0.82, 7.0], [1.36, 12.38, 5.68], [2.31, 2.07, 2.36], [0.64, 9.29, 2.22], [13.35, 12.47, 8.3], [12.17, 11.27, 0.18], [11.71, 9.09, 13.43], [13.95, 3.6, 10.05], [12.03, 13.33, 13.12], [2.46, 3.47, 14.78], [0.82, 13.23, 1.66], [1.01, 1.83, 8.0], [11.43, 2.71, 4.14], [0.73, 12.02, 12.45], [7.27, 6.88, 13.6], [14.54, 14.22, 10.8], [2.03, 14.3, 9.27], [2.69, 11.24, 10.78], [10.28, 1.75, 1.83], [10.92, 5.63, 0.08], [1.21, 1.55, 13.17], [1.9, 10.71, 0.13]]}}, "density": {"method": "The volume that VASP's r²SCAN+rVV10 gave after the learned potential's quench.", "known_error": "It was about 4% under the measured density in 32 chalcogenide glasses and films.", "g_per_cm3": 3.91}, "thermal_conductivity": {"method": "Calculated by the harmonic theory of Allen and Feldman, in r²SCAN+rVV10 without spin, by our plane-wave PAW DFT code. That relaxed the cell's atoms again at its volume, to 0.003 eV/Å, and found its force constants by perturbation theory, at 300 eV and Γ. They were interpolated to 4×4×4 wavevectors. The long-ranged forces of the Born charges are left out in this cell, and the levels there are smeared by 0.05 eV. A mode's diffusivity sums its couplings to the others by the heat flux, and we gave that sum's delta function a Gaussian's standard deviation of 0.46 meV, which is four spacings of the lower half of the modes. The modes have Bose–Einstein statistics, and the structure is frozen at every temperature. Anharmonicity, the long free paths of sound waves, any electrons' heat and a film's interfaces are left out.", "known_error": "It usually reads low, and it failed its check on changes. For about 35 chalcogenide glasses and films at room temperature, it gave a median of about 0.75 of the measured value, and 0.6 to 1.15 for eight in ten. Most bulk selenides read about 0.7, as did Ge₂Sb₂Te₅, the best-measured film, while one laboratory's films and two Te-rich glasses mostly read high. It followed the changes among bulk Ge–Ga–Se glasses, but among like tellurides it did worse than assuming none. Other temperatures are unchecked, and many such glasses soften or crystallise below 600 K.", "at_300_k_w_per_m_k": 0.125, "along_x_y_and_z_at_300_k_w_per_m_k": [0.0846, 0.133, 0.158], "by_temperature_w_per_m_k": {"100 K": 0.111, "150 K": 0.118, "200 K": 0.122, "250 K": 0.124, "300 K": 0.125, "400 K": 0.127, "500 K": 0.127, "600 K": 0.128}, "notes_on_the_results": {"cautions": ["Its response to a field was very uneven, or off by over 10% by the program's estimate, so it was run again without the field."]}}, "notes_on_the_results": {"caution": ["Some or all of this glass's cells have partly unmixed, into domains about as wide as a cell. So the values can depend on the cell's size, and needn't be a uniform glass's. "]}, "run_times": ["r²SCAN+rVV10 relaxation, perturbation theory with a field and Allen–Feldman sums in our DFT code (100 atoms): 780 s on 16 vCPUs (AMD EPYC).", "r²SCAN+rVV10 relaxation, perturbation theory and Allen–Feldman sums in our DFT code (100 atoms): 732 s on 16 vCPUs (AMD EPYC)."]}